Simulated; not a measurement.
{"formula": "NdBO3", "space_group": "Pnma", "property": "band gap under pressure", "method": {"name": "r²SCAN, from cells of slightly less and more volume with the shape and atoms relaxed, at 0 K", "program": "our DFT code", "known_error": "In our tests of r²SCAN on nine mostly stiff crystals without moments, the gap's dE/d ln V was on average 1.0 eV from the measured one and its dE/dP 7 meV per GPa, though a soft crystal's error per GPa can be many times that; none of those tests used our PAW files with 4f in the core."}, "notes": ["With 4f held in the core, the band edges are those of the other electrons, and the real crystal may have a 4f level between them.", "The remaining notes are on the crystal's structure and ground state.", "Nd is calculated as trivalent, with its 4f electrons held in the core, so their moment and levels are left out. Its PAW file is pslibrary's, regenerated with an added f projector that was set by agreement with VASP.", "The gap in r²SCAN is usually too narrow, but the 4f levels that are left out, above all Pr's and Tb's, can really lie inside a wide gap, and make the real one narrower still."], "structure": {"cell": {"a": 5.744, "b": 5.048, "c": 8.1}, "sites": [["Nd", "4c", 0.2422, 0.25, 0.0848], ["B", "4c", 0.0832, 0.25, 0.7377], ["O", "4c", 0.099, 0.25, 0.5696], ["O", "8d", 0.0876, 0.0157, 0.8235]], "relaxed_in": "r²SCAN", "starting_structure": "a measured one from the Crystallography Open Database"}, "values": {"gap_slope_with_pressure_meV_per_GPa": 22.4, "gap_slope_with_log_volume_eV": -2.69, "least_direct_gap_slope_with_log_volume_eV": -2.69, "hydrostatic_bulk_modulus_GPa": 120}, "ground_state": {"method": "r²SCAN", "program": "our DFT code", "energy_above_hull_meV_per_atom": 0, "band_gap_eV": 5.24, "magnetic_order_without_4f_moments": "none"}, "notes_on_the_results": {"notes": ["With 2% less and more volume (steps of 0.02 in ln V), and the shape and atoms relaxed, the pressure changes by +2.50 and −2.30 GPa, which is a bulk modulus of 120 GPa. Each 1% of volume changes a by 0.55%, b by 0.24% and c by 0.22%.", "The r²SCAN gap changes by +52 meV when squeezed and by −56 meV when stretched, so dE/d ln V is −2.69 eV and dE/dP is 22.4 meV per GPa.", "The gap stays direct, so the least direct gap has nearly the same slope."]}, "run_times": {"this_property": ["Our DFT code, r²SCAN relaxation in a fixed cell, 6 runs (20 atoms, 180 k-points): from 12 s (2 steps) to 20 s (5 steps) on 16 vCPUs (AMD EPYC), summing to 96 s.", "Our DFT code, r²SCAN single point with band energies, 3 runs (20 atoms, 36 k-points, bands at 61 k-points): 6 to 8 s each on 16 vCPUs (AMD EPYC), summing to 21 s.", "Together these used 31 vCPU-minutes."]}}